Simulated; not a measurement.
{"formula": "NaGaBr4", "space_group": "Pnma", "property": "surface energy and band edges", "of": {"face": "(1 0 0)", "termination": "2 Br, with Na at 0.66 Å beneath it as cut"}, "method": {"name": "r²SCAN+rVV10 on a slab, with HSE06 for the band edges that are marked so", "program": "dft", "known_error": "In our tests on ten faces, ionisation energies were on average 0.4 eV off in HSE06 and 0.8 in r²SCAN, and up to 1.1 and 1.7 too low (MgO), and seven faces' affinities 0.3 and 0.4 eV off on average, and up to 0.9 and 1.2; the surface energy is untested."}, "notes": ["The cut breaks 7.4 Na–Br (3.05 Å) bonds per nm², for the two new faces together.", "The slab is bare and stoichiometric. A learned potential (PET-OMat) chose its cut and starting positions, from which r²SCAN+rVV10 relaxed it, with its middle held. A reconstruction may have been missed.", "The remaining notes are on the crystal's structure and ground state.", "The gap of a halide in r²SCAN+rVV10 is typically 25 to 35% too narrow, by our tests."], "structure": {"cell": {"a": 13.708, "b": 7.376, "c": 7.336}, "sites": [["Na", "4c", 0.153, 0.25, 0.0503], ["Ga", "4c", 0.3992, 0.25, 0.2972], ["Br", "4c", 0.037, 0.25, 0.3854], ["Br", "4c", 0.4476, 0.25, 0.6034], ["Br", "8d", 0.2008, 0.4987, 0.7346]], "relaxed_in": "r²SCAN+rVV10", "starting_structure": "a calculated one from the Materials Project", "slab": {"atoms": 48, "thickness_A": 27.4, "surface_cell": {"a": 7.38, "b": 7.34, "gamma": 90.0}}}, "values": {"surface_energy_J_per_m2": 0.16, "ionisation_energy_eV": 7.2, "electron_affinity_eV": 3.17, "ionisation_energy_hse06_eV": 7.68, "electron_affinity_hse06_eV": 2.9, "gap_at_face_eV": 4.04, "tensile_surface_stress_averaged_over_directions_N_per_m": 0.0, "outer_atoms_move_out_from_slab_middle_A": {"Br": 0.1}}, "ground_state": {"method": "r²SCAN+rVV10", "program": "dft", "energy_above_hull_meV_per_atom": 0, "magnetic_order": "none"}, "run_times": {"this_property": ["The learned potential PET-OMat, first guess at the structure, which DFT may not use (24 atoms): 8 s on 4 vCPUs (AMD EPYC).", "The learned potential PET-OMat, screening and relaxations of candidate slabs, 3 runs (at most 128 atoms): from 38 s (1 face) to 10 min (13 faces) on 16 vCPUs, summing to 12 min.", "r²SCAN+rVV10 relaxation in a fixed cell, 6 runs (cell with vacuum): from 20 s (24 atoms, 9 k-points, 4 steps) to 90 s (72 atoms, 4 k-points, 6 steps) on 16 vCPUs (Intel Xeon), summing to 4.9 min.", "r²SCAN+rVV10 single point, 7 runs (cell with vacuum): from 9 s (48 atoms, 2 k-points) to 42 s (72 atoms, 4 k-points) on 16 vCPUs, summing to 2.6 min.", "r²SCAN+rVV10 single point, 5 runs (24 atoms): from 28 s (18 k-points) to 42 s (9 k-points, cell with vacuum) on 4 vCPUs (Intel Xeon), summing to 3.0 min.", "r²SCAN+rVV10 single point with band energies, 3 runs (cell with vacuum): from 47 s (48 atoms, 9 k-points, bands at 16 k-points) to 2.2 min (72 atoms, 4 k-points, bands at 12 k-points) on 16 vCPUs (Intel Xeon), summing to 4.0 min.", "r²SCAN+rVV10 single point with band energies (24 atoms, 8 k-points, bands at 1 k-point): 21 s on 4 vCPUs (Intel Xeon).", "HSE06 single point (24 atoms, 8 k-points): 24 s on 32 vCPUs (Intel Xeon).", "HSE06 single point, 3 runs (cell with vacuum): from 31 s (24 atoms, 4 k-points) to 1.7 min (48 atoms, 2 k-points) on 16 vCPUs (Intel Xeon), summing to 2.8 min.", "Together these used 7.5 vCPU-hours.", "These runs were for 3 cuts of its faces together."]}}